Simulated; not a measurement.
{"formula": "UVCl6", "space_group": "C2/m", "property": "effective masses", "method": {"name": "r²SCAN+U+rVV10 without spin–orbit coupling or phonons, as the bare bands' conductivity masses, averaged over each edge's carriers at 300 K", "program": "The DFT code and BoltzTraP2 26.3.1"}, "notes": ["A carrier's mass is the harmonic mean over directions.", "The distance to the next band is the least at one k-point, among the states within 0.1 eV of the edge.", "The masses are averaged over magnetic domains.", "The moments are held in their order, which a real crystal may have lost at 300 K. Another order, even of nearly the same energy, can halve or double a heavy mass.", "Values are capped at 50 mₑ. A heavier mass is only rough, and the interpolation's noise can make it far too light.", "These masses can depend strongly on the U, and with the same U two codes differed by a quarter in one of our tests. Real carriers in such a crystal may hop as small polarons, which are left out.", "In reality an actinide's 5f bands are much changed by spin–orbit coupling and by correlation, which are left out, so the figures for any edge that is made of them are only a rough guide.", "The remaining notes are on the crystal's structure and ground state.", "A partly filled 5f shell has several states in r²SCAN, and a calculation can end in one that is up to 0.1 eV per atom above the lowest, with another gap and another ranking of the magnetic orders. In our tests against measurement, r²SCAN bound uranium's fluorides and chlorides too strongly, by 0.06 to 0.24 eV per atom, and most at its highest valences.", "The ground state's moments on uranium are the spins alone, without the orbital moments that spin–orbit coupling brings. The real moments on uranium, and their order, may be quite different, or they may vanish.", "r²SCAN puts the filled 5f levels of uranium too high and the empty ones too low, so the real gap may be much wider than r²SCAN's, as it was by 1.5 to 2 eV in our tests of three dioxides.", "r²SCAN+U+rVV10 can choose the wrong magnetic order, or give one to a crystal that really has none."], "caution": "Some of these results are doubtful; see the notes after them.", "structure": {"cell": {"a": 6.334, "b": 10.928, "c": 6.311, "beta": 107.88}, "sites": [["U", "2a", 0, 0, 0], ["V", "2d", 0, 0.5, 0.5], ["Cl", "4i", 0.2559, 0, 0.74], ["Cl", "8j", 0.2341, 0.3396, 0.7381]], "relaxed_in": "r²SCAN+U+rVV10 (U = 1 eV on V)", "starting_structure": "a calculated one from the Alexandria database"}, "values": {"electron_mass_mₑ": 47, "electron_masses_by_direction_mₑ": {"at 4° from [101]": 18, "along b": "over 50", "at 3° from [10−1]": "over 50"}, "electron_mass_within_layers_mₑ": 35, "electron_density_of_states_mass_mₑ": 18, "effective_density_of_conduction_states_at_300_K_per_cm3": 2e+21, "distance_to_the_next_conduction_band_of_its_spin_eV": 0.46, "hole_mass_mₑ": 35, "hole_masses_by_direction_mₑ": {"along [101]": 13, "along [10−1]": "over 50", "along b": "over 50"}, "hole_mass_within_layers_mₑ": 24, "hole_density_of_states_mass_mₑ": 22, "effective_density_of_valence_states_at_300_K_per_cm3": 2.6e+21, "distance_to_the_next_valence_band_of_its_spin_eV": 0.0}, "ground_state": {"method": "r²SCAN+U+rVV10", "program": "dft", "energy_above_hull_meV_per_atom": 49, "magnetic_order": "antiferromagnetic", "kind_of_order_is_decided_in_this_method": false}, "notes_on_the_results": {"notes": ["Electrons: 18.1 mₑ at 4° from [101], 140 along b and 730 at 3° from [10−1], with a harmonic mean of 46.9. Within the layers the mass runs from 18.1 mₑ at 4° from [101] to 730 at 3° from [10−1], with a harmonic mean of 35.2, or 26.5 with the heavier counted as 50. Their density-of-states mass, with all bands and valleys, is 18.4 mₑ. At the edge's own wavevector, the next band of its spin lies 0.46 eV higher. Among the states within 0.1 eV of the edge, that vertical distance is no smaller.", "Holes: 12.6 mₑ along [101], 320 along [10−1] and 410 along b, with a harmonic mean of 35.4. Within the layers the mass runs from 12.6 mₑ along [101] to 320 along [10−1], with a harmonic mean of 24.3, or 20.2 with the heavier counted as 50. Their density-of-states mass, with all bands and valleys, is 22.3 mₑ. At the edge's own wavevector, the next band of its spin lies 0.09 eV lower. Among the states within 0.1 eV of the edge, that vertical distance falls to zero.", "HSE06 puts a band edge in another valley, so the masses may differ from these.", "The gap of these bands, 0.90 eV, is well under HSE06's, 2.33, so their edges may be other states than the real ones, or have other shapes.", "The magnetic cell is twice as large as the crystal's primitive cell. That folds the bands, so the next band can be the same one, brought from another wavevector.", "The remaining notes are on the crystal's structure and ground state.", "The magnetic order is undecided, since the lowest states are too close to rank with confidence.", "The gap depends on the order: in r²SCAN+U+rVV10 and on the same k-points, another state, with a net moment of 5.0 μB per formula unit, has a gap that is 0.09 eV narrower."], "on_the_method": {"known_error": "We have no test on magnets or on bands as narrow as its electrons' and holes', whose masses depend strongly on the functional and the U, and whose real carriers often hop as small polarons."}}, "run_times": {"this_property": ["r²SCAN+U+rVV10 single point with band energies, 5 runs (16 atoms, 96 k-points, spin-polarised): from 2.8 min (bands at 1 k-point) to 17 min (bands at 320 k-points) on 16 vCPUs, summing to 35 min.", "BoltzTraP2, band interpolation and Boltzmann transport (16 atoms, 14 bands, 209 irreducible k-points): 5 s on 4 vCPUs (AMD EPYC).", "Together these used 9.3 vCPU-hours."]}}